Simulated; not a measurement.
{"formula": "CaHfS3", "space_group": "Pnma", "property": "point defect", "of": {"defect": "F on S's site", "site": ["S", "4c", 0.4672, 0.25, 0.622]}, "method": {"name": "HSE06 supercell at one k-point, with the atoms held where r²SCAN left them after a search in PBEsol, and corrected for its size", "program": "VASP 6.6.1, with our DFT code for the band gap and the permittivities, and pydefect 0.10.1 for the correction", "known_error": "Twenty donors' levels were 0.13 eV from measured ones on average, but the eight deeper than 0.1 eV were 0.3 off and the worst 1.2."}, "notes": ["Charges from +1 to −1 were calculated, in a supercell of 60 atoms whose images lie 9.6 Å apart. There, at one mean-value k-point, away from Γ, VASP relaxed eleven defect structures with PBEsol, and then, with r²SCAN, the best at each charge that the defect held. A relaxation stops, often at its first step in the second functional, once it is predicted to gain under 4 meV more in the first or 8 meV in the second, and that gain is counted. One that runs out of steps may have up to 50 meV left. The size correction (after Kumagai and Oba) uses a static permittivity of 32 to 34 by axis. Of two sites it is on the one that is lowest at a charge of +1, by 0.02 eV in PBEsol. Its other charges were started only there, and on another site its levels may differ.", "Only the nearest neighbours are listed, so longer bonds may be left out.", "A shallow level's depth isn't the hybrid's own, since the model takes its mass and permittivity from the study in r²SCAN.", "The remaining notes are on the crystal's structure and ground state.", "The gap in r²SCAN is typically 20 to 30% too narrow, by our tests."], "caution": "Some of these results are doubtful; see the notes after them.", "structure": {"cell": {"a": 6.999, "b": 9.562, "c": 6.533}, "sites": [["Ca", "4c", 0.0908, 0.25, 0.4681], ["Hf", "4a", 0, 0, 0], ["S", "4c", 0.4672, 0.25, 0.622], ["S", "8d", 0.1911, 0.5616, 0.6841]], "relaxed_in": "r²SCAN", "starting_structure": "a calculated one from the Materials Project"}, "values": {"host_band_gap_eV": 2.34, "stable_charges": [1, 0], "transition_levels": [{"charges": "+1/0", "above_valence_band_eV": 2.34, "below_conduction_band_eV": 0.0, "kind": "shallow donor"}]}, "ground_state": {"method": "r²SCAN", "program": "our DFT code", "energy_above_hull_meV_per_atom": 30, "magnetic_order": "none"}, "notes_on_the_results": {"notes": ["VASP then ran HSE06 on two of the defect's structures and on the perfect cell, with the atoms held. Those are the states that were stable in r²SCAN or might become so, and the hybrid hasn't tested any other charge. The valence-band top is the perfect cell's highest level, moved by r²SCAN's step from its k-point to the true top, and the gap of 2.3 eV is HSE06's by our DFT code. These values leave out spin–orbit coupling, which narrows the ground state's gap by 0.06 eV.", "As the Fermi level rises through the gap, the defect's charge goes from +1 to 0. (+1/0) is shallow: no deeper state of its electron was found, and a hydrogen-like model with a calculated band mass of 0.49 free-electron masses binds it by under 0.01 eV. No negative state was found to be stable in the gap.", "Counting from the valence-band top, the study from r²SCAN's energies, in the same gap, has (+1/0) shallow, under 0.01 eV from the conduction-band bottom by a hydrogen-like model.", "At a charge of +1, it has 1 Hf at 2.08 Å and 1 Ca at 2.44 Å, where S had 2 Hf at 2.53 Å and 2 Ca at 2.82 Å (of which 1 Ca is now 3.23 Å away and 1 Hf is now 3.13 Å away), and lies 0.5 Å off the site.", "In HSE06 some of the charge is in a band at a charge of 0, so that state is left out.", "At a charge of −1 the extra electrons spread widely from each of the search's usual starting structures that settled in PBEsol, whose conduction band lies too low. So four distorted starting structures were relaxed again at a k-point where that band lies 0.23 eV higher. None gave a settled structure with those electrons localised in the gap. A DX centre isn't ruled out.", "These further numbers aren't settled. A state at a charge of 0 isn't counted, since some of the charge is in a band. If it is counted, then by HSE06's own states, at +1 and 0, (+1/0) lies 0.23 eV inside the conduction band. The energy of so spread an electron depends on the cell. At its one k-point, the perfect crystal's lowest empty level lies 0.39 eV above the conduction-band bottom, and the electron gains up to 0.10 eV by exchange with itself."]}, "run_times": {"this_property": ["Our DFT code, r²SCAN single point (20 atoms, 24 k-points): 15 s on 4 vCPUs (AMD EPYC).", "Our DFT code, HSE06 single point with band energies (20 atoms, 24 k-points, bands at 4 k-points): 3.3 min on 16 vCPUs (AMD EPYC).", "Our DFT code, r²SCAN single point with band energies (20 atoms, 54 k-points, bands at 4 k-points): 21 s on 4 vCPUs (AMD EPYC).", "Our DFT code, r²SCAN DFPT Γ-point phonons, permittivity and Born charges with their ground state (20 atoms, 36 k-points, further k-points of its own for the field's response): 2.5 min on 16 vCPUs (AMD EPYC).", "pydefect, finite-size charge corrections, 11 runs: 2 to 3 s each on 4 vCPUs (AMD EPYC), summing to 28 s.", "Its runs, timed or not, include those on the perfect crystal, and the semilocal search for the defect's structures."]}}